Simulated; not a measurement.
{"title": "The residual resistivity of amorphous Ir50Ta50", "composition, at.%": {"Ir": 50.0, "Ta": 50.0}, "series": ["The residual resistivity of amorphous Ir–Ta"], "method": "The Kubo–Greenwood formula, summed by our own script on the levels and velocities of plane-wave PAW DFT in VASP 6.6.1, in r²SCAN, PBEsol and LDA, all on structures that PBEsol relaxed at 400 eV on 2×2×2 k-points. Each method has one self-consistent run on each cell, on 8 other inequivalent k-points, at 400 eV, with a Gaussian smearing of 0.1 eV and the PBE PAW datasets Ta and Ir. The runs have no spin, and no moments were tried. A periodic cell conducts perfectly by itself, so each one's conductivity, as a mean over directions, was summed with an added scattering rate η of 0.1 to 0.5 eV (a Lorentzian's half width), and fitted to 1/(ρ + aη) + cη. The result is the cells' mean ρ, and the extrapolation is our own. The atoms are at rest, so it leaves out phonons, as well as grain boundaries, surfaces, spin–orbit coupling and localisation beyond the cell.", "structures found by": "Three glasses of 140 atoms in a cube were quenched on the learned potential PET-MAD-XS, which has no spin, with every mass set to 40 u. Each random packing was held at 4200 K for 4 ps, cooled to 1260 K at a fixed volume, in 20 ps, and then further at zero pressure. The learned potential PET-MAD relaxed its atoms, and PBEsol then relaxed those and its volume. That is a far faster quench than any real one, and a deposited film may be less dense, differently ordered, partly crystalline or of several phases.", "our tests": "We haven't tested the size of the glass's cell, or the speed of its quench.", "lab check": "This method missed its lab check on glasses. r²SCAN (or PBEsol, for one with moments) was off by a factor of 1.5 on average, where our limit for passing is 1.35, against the measured resistivities of 14 amorphous alloys of transition metals with Si, Al or N. It was too low for 12 of them, and sevenfold too low for the richest in Si. It also put two of Ti with Si in the wrong order, among three pairs that differ only in composition. All were of two elements, only one had N, and none had Cu, Ru, Rh, Ir, B, C, O or two transition metals.", "results": {"r²SCAN": {"the residual resistivity, in µΩ·cm": 185, "the same from each cell alone, µΩ·cm": [179, 191, 184], "the same from η of 0.2 to 0.6 eV, µΩ·cm": 183, "states at the Fermi level, per eV and atom": 0.64}, "PBEsol": {"the residual resistivity, in µΩ·cm": 171, "the same from each cell alone, µΩ·cm": [166, 174, 171], "the same from η of 0.2 to 0.6 eV, µΩ·cm": 169, "states at the Fermi level, per eV and atom": 0.7}, "LDA": {"the residual resistivity, in µΩ·cm": 165, "the same from each cell alone, µΩ·cm": [161, 168, 167], "the same from η of 0.2 to 0.6 eV, µΩ·cm": 164, "states at the Fermi level, per eV and atom": 0.71}}, "the methods' range, as % of their mean": 12, "each element's rough share of the states at the Fermi level within the atoms' spheres, in r²SCAN, %": {"Ir": 43, "Ta": 57}, "the relaxed cells, in PBEsol": {"density, g/cm³": 19.0, "shortest and typical distance from an atom of the first element to the nearest of the second, Å": {"Ir–Ir": [2.5, 2.68], "Ir–Ta": [2.44, 2.57], "Ta–Ta": [2.61, 2.88]}}, "the first cell": {"vectors, Å": [[13.161, 0.0, 0.0], [0.0, 13.161, 0.0], [0.0, 0.0, 13.161]], "atoms, Å": [["Ta", 8.82, 4.43, 8.58], ["Ta", 6.79, 5.51, 6.75], ["Ta", 2.05, 8.81, 12.44], ["Ta", 3.77, 2.0, 10.24], ["Ta", 2.86, 6.67, 5.72], ["Ta", 1.96, 1.09, 12.27], ["Ta", 6.75, 3.81, 4.17], ["Ta", 4.54, 10.67, 7.12], ["Ta", 1.14, 7.91, 2.04], ["Ta", 8.68, 1.36, 10.13], ["Ta", 9.93, 7.19, 1.87], ["Ta", 2.95, 1.83, 1.71], ["Ta", 3.65, 6.67, 0.28], ["Ta", 12.34, 8.36, 4.32], ["Ta", 3.65, 9.41, 4.18], ["Ta", 0.05, 4.73, 10.21], ["Ta", 11.63, 4.2, 6.4], ["Ta", 9.09, 11.1, 5.68], ["Ta", 10.36, 10.63, 12.95], ["Ta", 12.21, 4.08, 3.36], ["Ta", 10.98, 13.02, 6.44], ["Ta", 5.69, 0.54, 8.3], ["Ta", 5.69, 10.53, 2.19], ["Ta", 11.0, 5.72, 11.98], ["Ta", 8.41, 6.35, 4.38], ["Ta", 6.69, 7.61, 0.2], ["Ta", 0.73, 10.55, 3.28], ["Ta", 11.43, 12.12, 1.78], ["Ta", 1.39, 0.77, 9.48], ["Ta", 12.66, 0.11, 4.13], ["Ta", 3.45, 11.83, 0.07], ["Ta", 2.22, 3.96, 4.07], ["Ta", 4.08, 3.55, 12.98], ["Ta", 1.1, 6.83, 8.32], ["Ta", 4.8, 7.38, 10.95], ["Ta", 12.06, 8.28, 12.98], ["Ta", 1.95, 11.0, 8.31], ["Ta", 0.62, 0.38, 6.83], ["Ta", 12.83, 10.8, 6.32], ["Ta", 7.93, 11.64, 11.29], ["Ta", 8.97, 10.53, 2.65], ["Ta", 10.5, 2.63, 12.23], ["Ta", 8.06, 6.63, 10.96], ["Ta", 6.07, 8.17, 8.6], ["Ta", 0.81, 6.17, 12.82], ["Ta", 8.41, 1.02, 5.71], ["Ta", 6.63, 9.8, 4.78], ["Ta", 13.05, 3.67, 0.33], ["Ta", 5.38, 0.21, 2.46], ["Ta", 12.53, 12.65, 11.81], ["Ta", 4.35, 4.73, 10.58], ["Ta", 8.11, 3.39, 0.97], ["Ta", 1.47, 8.88, 6.19], ["Ta", 8.26, 10.14, 8.33], ["Ta", 6.38, 2.78, 10.47], ["Ta", 4.72, 4.84, 2.26], ["Ta", 8.32, 12.84, 1.28], ["Ta", 12.71, 10.06, 10.86], ["Ta", 10.27, 8.85, 10.3], ["Ta", 2.58, 0.75, 4.44], ["Ta", 5.58, 6.74, 4.33], ["Ta", 10.44, 8.64, 6.85], ["Ta", 5.49, 1.37, 5.71], ["Ta", 11.18, 6.38, 8.92], ["Ta", 11.42, 0.91, 9.43], ["Ta", 1.07, 12.79, 1.56], ["Ta", 10.5, 1.84, 2.15], ["Ta", 3.98, 5.73, 8.04], ["Ta", 2.74, 2.58, 6.92], ["Ta", 4.21, 10.13, 10.45], ["Ir", 4.58, 4.52, 5.59], ["Ir", 11.5, 9.39, 2.09], ["Ir", 7.1, 5.7, 2.21], ["Ir", 5.02, 3.25, 8.08], ["Ir", 11.38, 10.89, 4.31], ["Ir", 1.94, 3.87, 11.74], ["Ir", 4.95, 7.94, 2.12], ["Ir", 8.65, 3.73, 5.89], ["Ir", 2.14, 11.37, 5.38], ["Ir", 6.18, 5.08, 12.51], ["Ir", 3.68, 12.52, 9.61], ["Ir", 6.08, 12.15, 0.06], ["Ir", 3.19, 11.97, 2.78], ["Ir", 6.2, 11.19, 9.19], ["Ir", 7.52, 2.28, 7.87], ["Ir", 2.94, 9.63, 1.6], ["Ir", 10.97, 6.09, 4.37], ["Ir", 10.65, 10.9, 7.98], ["Ir", 7.07, 9.1, 10.94], ["Ir", 5.99, 0.17, 10.79], ["Ir", 12.47, 1.21, 0.47], ["Ir", 7.75, 10.13, 0.41], ["Ir", 12.93, 2.24, 11.11], ["Ir", 12.38, 6.89, 6.55], ["Ir", 7.75, 8.08, 6.31], ["Ir", 5.0, 8.32, 6.2], ["Ir", 2.27, 3.96, 9.04], ["Ir", 3.46, 8.25, 8.31], ["Ir", 9.66, 8.73, 4.3], ["Ir", 4.9, 9.53, 12.84], ["Ir", 8.81, 12.86, 8.17], ["Ir", 7.54, 1.31, 12.63], ["Ir", 10.88, 3.69, 9.85], ["Ir", 12.87, 7.41, 10.67], ["Ir", 0.56, 6.14, 4.29], ["Ir", 8.47, 3.95, 11.29], ["Ir", 1.26, 4.78, 6.63], ["Ir", 9.33, 4.09, 3.32], ["Ir", 10.38, 11.68, 10.46], ["Ir", 4.38, 2.5, 3.79], ["Ir", 7.47, 8.34, 2.72], ["Ir", 2.06, 4.51, 1.47], ["Ir", 13.04, 2.71, 8.2], ["Ir", 9.33, 8.26, 12.59], ["Ir", 5.81, 2.53, 1.5], ["Ir", 10.69, 4.29, 1.06], ["Ir", 10.24, 2.2, 7.56], ["Ir", 0.22, 10.51, 0.42], ["Ir", 1.71, 11.57, 11.26], ["Ir", 1.79, 9.03, 10.0], ["Ir", 3.24, 0.03, 7.03], ["Ir", 0.39, 2.52, 5.36], ["Ir", 9.83, 13.01, 3.74], ["Ir", 12.86, 11.94, 8.98], ["Ir", 12.62, 9.02, 8.39], ["Ir", 2.34, 6.42, 10.65], ["Ir", 8.73, 7.49, 8.72], ["Ir", 4.57, 1.07, 12.74], ["Ir", 2.98, 6.49, 3.19], ["Ir", 9.68, 6.09, 6.74], ["Ir", 4.73, 12.08, 4.92], ["Ir", 6.48, 5.52, 9.29], ["Ir", 10.08, 0.16, 12.63], ["Ir", 7.93, 1.66, 3.1], ["Ir", 6.82, 11.96, 6.6], ["Ir", 8.67, 5.76, 0.11], ["Ir", 10.88, 2.22, 4.76], ["Ir", 7.24, 12.29, 3.91], ["Ir", 0.65, 2.11, 2.69], ["Ir", 12.34, 6.31, 1.86]]}, "run_times": ["melting and quenching, on the learned potential PET-MAD-XS, 3 runs (140 atoms): 629 to 1,000 s each on 4 vCPUs (AMD EPYC, Intel Xeon).", "relaxations with the learned potential PET-MAD, and not DFT, 3 runs (140 atoms): 45 to 69 s each on 4 vCPUs (AMD EPYC).", "PBEsol relaxation, in VASP, 4 runs (140 atoms): 397 to 3,216 s each on 32 vCPUs (AMD EPYC, Intel Xeon).", "r²SCAN single point with optical matrix elements, in VASP, 3 runs (140 atoms): 1,718 to 1,938 s each on 32 vCPUs (AMD EPYC, Intel Xeon).", "PBEsol single point with optical matrix elements, in VASP, 3 runs (140 atoms): 1,214 to 1,305 s each on 32 vCPUs (AMD EPYC, Intel Xeon).", "LDA single point with optical matrix elements, in VASP, 3 runs (140 atoms): 946 to 1,599 s each on 32 vCPUs (AMD EPYC, Intel Xeon)."]}